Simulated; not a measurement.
{"material": "amorphous Si₄₉Y₃₀B₂₁ oxide", "nominal_atomic_percent": {"B": 7.65, "O": 63.57, "Si": 17.85, "Y": 10.93}, "how_its_cells_were_made": "The learned potential PET-MAD-S 1.6 cooled 6 melts of about 99 atoms (starting temperature 3800 to 4400 K) at 100 to 120 K/ps, with its pressure corrected to DFT's, to 45% of their starting temperature, and then to 300 K in a few ps. VASP, in r²SCAN+rVV10 without spin, then relaxed each glass's atoms and volume at 0 K. Springs kept the hot anions from pairing. So fast a quench leaves more disorder than a real glass has, and the composition may really crystallise or unmix.", "cell": "Number 2 of 6. One cell's values scatter about the glass's.", "atoms_in_the_cell": {"B": 8, "O": 61, "Si": 17, "Y": 10}, "structure": {"method": "A learned potential's quench, last relaxed in r²SCAN+rVV10 by our DFT code.", "cubic_cell_side_angstrom": 10.781, "positions_angstrom": {"B": [[7.55, 4.85, 5.89], [3.75, 9.73, 5.71], [4.69, 1.68, 1.66], [6.23, 10.31, 10.0], [8.38, 9.32, 3.94], [0.96, 7.57, 2.58], [1.2, 6.44, 6.42], [2.28, 10.75, 10.53]], "O": [[9.76, 6.36, 3.01], [1.32, 5.07, 10.44], [1.09, 8.1, 3.87], [8.12, 2.74, 0.37], [6.24, 6.62, 0.9], [5.52, 10.48, 8.84], [5.78, 2.96, 7.93], [7.47, 3.5, 5.77], [10.7, 2.67, 6.66], [10.3, 6.62, 9.19], [6.77, 1.21, 6.23], [0.04, 8.06, 1.7], [6.57, 0.63, 10.74], [10.35, 3.84, 8.99], [10.5, 1.08, 8.6], [1.85, 6.61, 2.17], [3.89, 1.99, 0.63], [9.5, 5.0, 0.34], [0.35, 7.41, 6.84], [10.56, 2.76, 1.39], [4.84, 6.82, 8.09], [7.03, 5.43, 7.02], [5.06, 9.87, 5.29], [5.94, 2.31, 1.84], [5.07, 6.27, 5.53], [4.03, 7.55, 3.28], [7.55, 10.06, 4.67], [2.87, 9.78, 4.65], [8.3, 8.07, 1.19], [0.48, 10.28, 5.58], [0.82, 5.12, 6.42], [8.53, 4.09, 2.61], [1.92, 2.96, 5.1], [9.53, 10.53, 10.72], [8.45, 10.14, 8.32], [8.36, 2.44, 7.98], [4.12, 5.29, 1.8], [8.14, 5.54, 4.87], [2.7, 0.14, 9.21], [8.04, 0.94, 2.33], [6.31, 8.99, 10.41], [9.5, 9.54, 3.18], [8.08, 7.97, 3.71], [6.69, 7.93, 6.46], [3.25, 1.67, 6.95], [0.14, 9.32, 8.69], [2.01, 7.46, 8.82], [4.61, 2.5, 4.78], [3.06, 5.24, 4.11], [1.38, 0.79, 0.33], [3.89, 7.02, 10.61], [3.33, 9.57, 6.98], [2.92, 9.68, 0.34], [1.33, 10.49, 2.9], [2.63, 3.18, 9.21], [2.53, 6.71, 6.19], [4.82, 4.66, 10.18], [3.6, 4.31, 6.53], [5.91, 8.97, 2.19], [10.38, 4.13, 4.4], [4.47, 0.71, 2.59]], "Si": [[9.21, 3.65, 1.18], [6.7, 8.18, 1.02], [3.27, 6.2, 2.82], [9.2, 5.04, 3.73], [3.57, 5.62, 5.57], [1.23, 9.7, 4.31], [7.24, 1.6, 1.1], [9.33, 7.89, 2.44], [0.48, 7.72, 8.45], [0.58, 3.73, 5.61], [7.02, 2.56, 7.06], [3.43, 2.78, 5.79], [5.93, 6.62, 6.97], [9.94, 2.56, 8.1], [10.58, 5.19, 9.93], [9.75, 10.43, 9.17], [4.85, 5.87, 0.44]], "Y": [[10.34, 0.44, 1.75], [6.2, 1.17, 4.07], [1.87, 2.98, 0.38], [3.81, 8.7, 9.17], [4.34, 1.93, 9.07], [6.86, 10.01, 6.99], [1.57, 0.3, 7.28], [3.14, 5.35, 8.99], [5.97, 8.07, 4.28], [3.52, 9.58, 2.38]]}}, "density": {"method": "The volume that VASP's r²SCAN+rVV10 gave after the learned potential's quench.", "known_error": "It was 4% from the measured density (root mean square) in 45 oxide glasses and dense films.", "g_per_cm3": 3.22}, "thermal_conductivity": {"method": "Calculated by the harmonic theory of Allen and Feldman, in r²SCAN+rVV10 without spin, by our plane-wave PAW DFT code. That relaxed the cell's atoms again at its volume, to 0.003 eV/Å, and found its force constants by perturbation theory, at 500 eV and Γ. They were interpolated to 4×4×4 wavevectors, with the long-ranged forces of the Born charges. A mode's diffusivity sums its couplings to the others by the heat flux, and we gave that sum's delta function a Gaussian's standard deviation of 1.5 meV, which is four spacings of the lower half of the modes. The modes have Bose–Einstein statistics, and the structure is frozen at every temperature. Anharmonicity, the long free paths of sound waves, any electrons' heat and a film's interfaces are left out.", "known_error": "It usually reads low, and it failed its check on films. For about 55 bulk oxide glasses at room temperature, it gave a median 0.8 of the measured value, and 0.65 to 1.1 for eight in ten. About a quarter of those were measured as diffusivities, which we multiplied by our own heat capacities. For 19 oxide and nitride films the median was 0.8 too, but that range was 0.5 to 1.6, and it predicted the changes between one laboratory's films no better than assuming none. In–Zn and In–Ga–Zn oxides read 0.45 to 0.75, and no oxide of Hf or Zr could be checked. Other temperatures are nearly unchecked, and the cold values can be much lower still, as Si₃N₄'s was at 100 K.", "at_300_k_w_per_m_k": 0.703, "along_x_y_and_z_at_300_k_w_per_m_k": [0.742, 0.734, 0.633], "by_temperature_w_per_m_k": {"100 K": 0.385, "150 K": 0.513, "200 K": 0.599, "250 K": 0.659, "300 K": 0.703, "400 K": 0.763, "500 K": 0.801, "600 K": 0.826}}, "dielectric_response": {"method": "Perturbation theory in r²SCAN+rVV10 by our DFT code, on a shifted 2×2×2 mesh, with the ions' part from the harmonic modes at Γ. One soft mode can dominate that part in a cell.", "known_error": "These weren't themselves checked against measurements. In 356 oxide cells both constants were a median 2% above those of a method in VASP, whose static constant erred by about 25% against measured oxides. That one was 1.6 to 1.8 times too high for five of nine films with much La or Zr, and only 0.4 to 0.6 of the four highest measured constants, those of Nb₂O₅, SrTa₂O₆, LaLuO₃ and a bismuth borate.", "electronic_dielectric_constant": 2.71, "static_dielectric_constant": 7.6, "mean_born_charges_e": {"B": 2.18, "O": -1.79, "Si": 3.29, "Y": 3.58}}, "run_times": ["r²SCAN+rVV10 relaxation, perturbation theory with a field and Allen–Feldman sums in our DFT code (96 atoms): 489 s on 16 vCPUs (AMD EPYC)."]}